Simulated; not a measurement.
{"formula": "Pt2Zn", "space_group": "C2/m", "property": "optical response and colour of a metal", "method": {"name": "r²SCAN", "program": "dft", "known_error": "In our tests on 21 metals, its reflectance near 633 nm missed the measured one by 4 percentage points in the median, but by 19 to 28 in copper, TiN and AuAl₂, and in an earlier test by 38 in VN."}, "notes": ["The spectrum is that of independent particles, without local fields or spin–orbit coupling. The free electrons' damping isn't calculated, but taken as 0.1 eV. The transitions between bands are smeared by 0.1 eV, and their lifetimes, which would smooth peaks and dips, are left out.", "A reflectance is a flat surface's at normal incidence, and the colour is that of its mirror reflection in daylight. They and ε are means over polarisations. The film is free-standing and has that mean ε, and the sunlight is AM1.5G. The sphere is far smaller than the wavelength, and a value for a range is a mean over photon energy.", "The lowest plasmon is taken as the first energy at which ε₁ rises through zero with an ε₂ under 2, or under 5 if that zero is sharp. The strongest peak of energy loss can lie far higher. Over 8 eV ε₁ often grazes zero, so the plasmon can be many eV wide, and another zero could have counted. Its energy hasn't been tested against measurement."], "caution": "The crystal's structure or ground state is in some doubt; see the notes after the results.", "values": {"unscreened_plasma_energy_of_free_electrons_eV": 4.6, "least_unscreened_plasma_energy_over_polarisations_eV": 4.3, "polarisation_of_plasmon_and_onset": "in the direction in which the crystal conducts best", "lowest_plasmon_eV": 22.3, "interband_onset_eV": null, "reflectance_percent": {"450 nm": 59, "550 nm": 58, "633 nm": 58, "650 nm": 58}, "permittivity_at_633_nm": {"ε1": -1.3, "ε2": 25}, "interband_ε2": {"0.5 eV": 92, "0.75 eV": 64, "1 eV": 47, "1.25 eV": 34, "1.5 eV": 25, "2 eV": 24, "3 eV": 15, "5 eV": 5.9}, "plasmonic_quality_−ε1/ε2_at_633_nm": 0.05, "colour_CIELAB": {"L*": 81, "a*": -1, "b*": 0, "C*": 1}, "sunlight_absorbed_by_an_opaque_piece_percent": 36, "daylight_through_a_10_nm_film_percent": 18, "width_of_hyperbolic_range_eV": 0.0, "absorption_of_a_small_sphere_in_water_um2_per_um3": {"400 to 700 nm": 13, "700 to 1350 nm": 4.6}, "mean_interband_ε2_from_800_to_2500_nm": 50}, "structure": {"cell": {"a": 8.483, "b": 3.917, "c": 5.47, "beta": 104.7}, "sites": [["Pt", "2a", 0, 0, 0], ["Pt", "2c", 0, 0, 0.5], ["Pt", "4i", 0.3283, 0, 0.1773], ["Zn", "4i", 0.3397, 0, 0.6764]], "relaxed_in": "r²SCAN", "starting_structure": "a calculated one from the Alexandria database"}, "ground_state": {"method": "r²SCAN", "program": "dft", "energy_above_hull_meV_per_atom": 17, "magnetic_order": "none"}, "notes_on_the_results": {"notes": ["The free electrons' plasma energy is 4.60 eV (4.8 along b, 4.7 at 52° from a and 4.3 at 38° from c). The plasmon is given for light polarised in the direction in which the crystal conducts best. That polarisation's ε₁ first rises through zero at 4.98 eV, but with an ε₂ of 5.8 that is too damped to count as a plasmon. The lowest zero that is sharp, or has little loss, is the plasmon at 22.30 eV.", "For light polarised in the direction in which the crystal conducts best, the ε₂ of the transitions between bands is already over 1 at 0.3 eV, the lowest energy that is looked at, so no onset is given. A clear window, in which it stays under 1 just above the plasmon, is looked for only where the plasmon lies under 5 eV.", "At 633 nm, by axis, ε is −3.0 + 25i along b, −2.6 + 25i at 21° from a and 1.7 + 24i at 35° from c. Depending on the polarisation, the reflectance runs from 56 to 59%, a contrast of 4 points by the unrounded values.", "The absorption of a small sphere of it in water has no strong, clear peak between 0.5 and 5 eV, but rises to 71 μm² per μm³ by 5 eV. The sphere's plasmon needs ε₁ near −3.5 and a small ε₂.", "From 4.99 eV to 6.30 eV, ε₁ is negative for one polarisation and positive for another, and that is the widest of several such stretches. But to count as hyperbolic it has to be larger in size than ε₂ in both, and no such range is 0.05 eV wide. Within that stretch it comes nearest at 5.76 eV, where ε is −0.61 + 6.2i nearly perpendicular to the ab plane and 0.60 + 6.3i at 8° from a.", "The remaining notes are on the crystal's structure and ground state.", "Another structure of this formula, one built by analogy with a form of Pd₂Zn, in space group Pnma, lies 12 meV per atom below the crystal."]}, "run_times": {"this_property": ["r²SCAN single point with independent-particle optics (6 atoms, 750 k-points, 97 bands, k·p interpolation between the k-points): 3.1 min on 4 vCPUs (Intel Xeon)."]}}